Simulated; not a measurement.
{"material": "amorphous Al₅₁Y₂₆Hf₁₈Ti₅ oxide", "family": "amorphous high-κ oxides", "design": {"base": "Al", "second": "Y", "second_percent": 26, "third": "Hf", "third_percent": 18, "fourth": "Ti", "fourth_percent": 5, "nitrogen": 0}, "nominal_atomic_percent": {"Al": 19.5, "Hf": 6.88, "O": 61.76, "Ti": 1.91, "Y": 9.94}, "method": "One cell of this glass, which learned potentials quenched from the melt and DFT then relaxed. One cell's values scatter about the glass's. Springs kept the hot anions from pairing. So fast a quench leaves more disorder than a real glass has, and the composition may really crystallise or unmix. VASP then calculated the cells in r²SCAN+rVV10 at one k-point, without spin. A cell counts as relaxed if no force is over 0.15 eV/Å. A learned potential proposes how the ions follow a strain or a field, and directions in which it slides are pinned. That can leave one cell's modulus a fifth too high. The moduli are Voigt's averages, an upper bound. Neighbours are counted within 1.32 times the cation's usual distance to its three nearest anions, and their means are over the cations. The mean bond length averages each kind of bond's median. The formation energy is from the elements' crystals and molecules, whose runs had their own cutoff and k-meshes, with no correction. The electrons' responses are plain r²SCAN's. The spectrum is of independent electrons on a finer mesh, with the empty bands raised by HSE06's shift. Tauc's line is fitted where α is 30,000 to 200,000 per cm, and no gap is given where it ends well below the cells' lowest transitions. The index is at 633 nm, from ε∞ in a finite field, with that spectrum's dispersion.", "check_against_measurements": {"summary": "Against measurements on dense films and bulk glasses of oxides and oxynitrides, this method's mean error, and its root-mean-square error in a change, were: density 1% low and 5% (45 cases); Young's modulus 18% low and 21% (29 cases); index 1% high and 3% (34 cases); dielectric constant κ 3% low and 37% (76 cases); Tauc gap 13% low and 23% (31 cases, and 1 with no value). Over amorphous materials of all sorts, they were 1% high and 2% for 50 bond lengths, and 1% high and 13% for 53 coordination numbers. No formation energy or thermal conductivity was compared.", "properties": {"density": {"bar": "met", "least_change_taken_as_resolved": "12%"}, "Young's modulus": {"bar": "missed, with an error in a change of 21% (23% among films), against a bar of 11% and 64% for predicting no change", "least_change_taken_as_resolved": "26%"}, "refractive index": {"bar": "missed, with an error in a change of 4.1% among films, against a bar of 3.5% and 19% for predicting no change", "least_change_taken_as_resolved": "7%"}, "dielectric constant κ": {"bar": "missed, with an error in a change of 37% (45% among films), against a bar of 15% and 90% for predicting no change", "least_change_taken_as_resolved": "57%"}, "Tauc gap": {"bar": "missed, with an error in a change of 23%, against a bar of 9% and 39% for predicting no change", "least_change_taken_as_resolved": "26%"}, "mean bond length": {"bar": "missed, with an error in a change of 2.7% among films, against a bar of 2% and 22% for predicting no change", "least_change_taken_as_resolved": "4%"}, "mean coordination number": {"bar": "missed, with an error in a change of 13% (15% among films), against a bar of 10% and 69% for predicting no change", "least_change_taken_as_resolved": "17%"}}}, "atoms_in_the_cell": {"Al": 20, "Hf": 7, "O": 63, "Ti": 2, "Y": 10}, "density_g_per_cm3": 5.124, "youngs_modulus_gpa": 144.027, "mean_coordination": 5.564, "mean_bond_length_angstrom": 2.038, "formation_energy_ev_per_atom": -3.495, "static_dielectric_constant": 14.111, "refractive_index": 1.884, "tauc_gap_ev": 4.968, "bulk_modulus_gpa": 128.061, "shear_modulus_gpa": 54.865, "electronic_dielectric_constant": 3.464, "hse06_gap_between_levels_at_gamma_ev": 3.877, "failures": [], "structure_from_the_learned_potential": {"cubic_cell_side_angstrom": 10.716, "positions_angstrom": {"Al": [[4.867, 7.234, 0.213], [4.067, 5.709, 7.868], [8.461, 10.512, 2.079], [7.332, 4.866, 3.748], [1.613, 7.58, 8.597], [2.134, 5.167, 5.119], [9.314, 2.661, 3.257], [10.173, 8.568, 2.931], [4.632, 9.718, 5.7], [5.558, 9.579, 2.64], [3.625, 9.049, 8.374], [9.523, 0.171, 10.206], [7.116, 7.459, 2.17], [8.501, 9.496, 7.907], [2.599, 10.162, 3.49], [9.644, 5.566, 1.752], [7.815, 2.102, 0.391], [0.703, 0.934, 1.743], [1.179, 3.551, 2.603], [1.628, 3.757, 7.722]], "Hf": [[6.421, 7.646, 8.321], [1.997, 7.032, 2.387], [4.865, 6.811, 5.136], [3.732, 1.736, 1.042], [5.734, 4.207, 10.284], [7.1, 4.289, 6.946], [4.203, 4.761, 2.433]], "O": [[0.409, 2.006, 3.186], [10.179, 4.223, 2.749], [0.426, 0.485, 0.025], [8.456, 8.623, 2.272], [7.06, 10.553, 3.206], [4.575, 2.824, 2.602], [0.926, 4.352, 6.247], [3.901, 1.761, 5.179], [4.017, 10.326, 7.285], [10.622, 7.034, 2.043], [4.985, 0.181, 1.579], [7.763, 3.862, 10.53], [4.84, 8.61, 9.567], [9.772, 8.298, 4.688], [3.575, 5.439, 6.103], [0.362, 7.398, 7.383], [3.44, 8.268, 5.459], [6.188, 7.944, 3.666], [9.028, 1.831, 9.784], [3.273, 7.354, 0.959], [3.254, 7.352, 7.963], [9.366, 2.141, 4.973], [6.044, 2.078, 0.085], [7.96, 10.664, 0.363], [5.618, 3.707, 8.349], [0.993, 6.785, 9.964], [1.659, 2.626, 1.081], [8.964, 5.225, 8.14], [3.457, 6.334, 3.599], [9.669, 9.491, 9.171], [0.291, 1.287, 7.135], [1.055, 6.477, 4.667], [8.026, 5.942, 2.452], [1.926, 9.339, 8.701], [7.581, 3.226, 3.341], [8.486, 2.907, 7.614], [6.286, 2.95, 5.873], [8.799, 1.671, 1.839], [5.031, 6.082, 9.448], [2.283, 3.811, 3.993], [1.985, 5.057, 1.887], [1.476, 8.781, 3.217], [3.696, 0.893, 9.9], [8.03, 5.26, 5.336], [1.785, 10.584, 4.977], [0.455, 3.443, 9.027], [8.307, 7.821, 7.325], [2.606, 2.33, 7.484], [7.465, 7.158, 9.892], [9.953, 5.08, 0.056], [10.231, 10.296, 2.36], [2.401, 0.461, 2.103], [5.623, 5.197, 3.922], [4.312, 9.939, 3.849], [5.801, 6.017, 7.03], [6.89, 9.7, 8.518], [2.702, 4.83, 8.567], [6.032, 0.158, 5.647], [3.909, 3.827, 0.37], [5.817, 8.369, 6.219], [8.739, 10.519, 6.538], [5.913, 8.432, 1.215], [5.532, 5.734, 1.194]], "Ti": [[9.333, 1.56, 6.609], [9.309, 3.762, 9.317]], "Y": [[5.87, 1.745, 4.054], [1.678, 0.787, 8.924], [1.757, 1.971, 5.299], [5.833, 10.478, 10.33], [1.676, 4.713, 10.476], [7.571, 9.245, 5.069], [1.252, 8.576, 5.582], [9.925, 6.169, 5.971], [4.761, 1.772, 7.092], [9.554, 7.032, 9.373]]}}, "structure_relaxed_by_dft": {"cubic_cell_side_angstrom": 10.701, "positions_angstrom": {"Al": [[4.848, 7.254, 0.197], [4.072, 5.71, 7.869], [8.414, 10.442, 2.024], [7.346, 4.835, 3.766], [1.589, 7.615, 8.555], [2.165, 5.163, 5.09], [9.313, 2.6, 3.248], [10.028, 8.476, 2.847], [4.601, 9.711, 5.682], [5.58, 9.575, 2.654], [3.603, 9.048, 8.331], [9.503, 0.183, 10.178], [6.987, 7.317, 2.06], [8.452, 9.511, 7.896], [2.622, 10.149, 3.466], [9.612, 5.495, 1.745], [7.793, 2.092, 0.406], [0.724, 0.819, 1.72], [1.185, 3.47, 2.596], [1.658, 3.807, 7.738]], "Hf": [[6.393, 7.649, 8.314], [1.918, 6.948, 2.502], [4.86, 6.788, 5.142], [3.767, 1.825, 1.062], [5.808, 4.255, 10.258], [7.107, 4.277, 6.941], [4.252, 4.901, 2.353]], "O": [[0.398, 1.906, 3.096], [10.163, 4.141, 2.707], [0.424, 0.491, 0.007], [8.359, 8.528, 2.116], [7.097, 10.491, 3.229], [4.54, 2.954, 2.619], [0.926, 4.47, 6.311], [3.868, 1.733, 5.142], [3.995, 10.334, 7.264], [10.587, 6.967, 2.03], [5.062, 0.31, 1.673], [7.796, 3.869, 10.564], [4.774, 8.608, 9.569], [9.707, 8.271, 4.614], [3.587, 5.397, 6.128], [0.342, 7.434, 7.338], [3.409, 8.252, 5.432], [6.139, 7.904, 3.62], [9.029, 1.857, 9.79], [3.331, 6.995, 1.074], [3.237, 7.346, 7.946], [9.52, 2.206, 4.996], [6.021, 2.147, 0.099], [7.913, 10.68, 0.316], [5.648, 3.723, 8.348], [0.988, 6.828, 9.935], [1.76, 2.621, 1.05], [8.945, 5.217, 8.132], [3.385, 6.201, 3.713], [9.628, 9.483, 9.152], [0.277, 1.258, 7.188], [1.046, 6.461, 4.593], [8.047, 5.895, 2.488], [1.919, 9.362, 8.694], [7.587, 3.18, 3.391], [8.488, 2.895, 7.614], [6.284, 2.952, 5.848], [8.744, 1.614, 1.856], [5.054, 6.108, 9.43], [2.132, 3.729, 4.074], [1.95, 4.986, 1.952], [1.516, 8.772, 3.162], [3.731, 0.921, 9.915], [8.027, 5.249, 5.347], [1.778, 10.56, 4.942], [0.489, 3.459, 9.038], [8.26, 7.831, 7.326], [2.599, 2.361, 7.461], [7.439, 7.185, 9.911], [9.96, 5.082, 0.043], [10.188, 10.183, 2.271], [2.443, 0.427, 2.053], [5.646, 5.236, 3.885], [4.319, 9.922, 3.842], [5.804, 6.015, 7.017], [6.838, 9.711, 8.512], [2.753, 4.823, 8.615], [6.012, 0.163, 5.635], [3.988, 3.97, 0.387], [5.775, 8.359, 6.218], [8.709, 10.515, 6.512], [5.807, 8.499, 1.194], [5.741, 5.889, 1.21]], "Ti": [[9.33, 1.563, 6.609], [9.335, 3.765, 9.322]], "Y": [[5.824, 1.73, 4.004], [1.715, 0.842, 8.943], [1.697, 1.945, 5.33], [5.769, 10.474, 10.345], [1.699, 4.781, 10.504], [7.542, 9.2, 5.075], [1.201, 8.579, 5.515], [9.941, 6.107, 5.967], [4.759, 1.783, 7.044], [9.524, 7.047, 9.358]]}}, "run_times": ["melt and quench on the learned potential PET-MAD-S 1.6 (with VASP's single points, to correct its pressure), 6 runs (102 atoms): 3,004 to 5,283 s each on 4 vCPUs (AMD EPYC, Intel Xeon).", "r²SCAN+rVV10 relaxation in VASP, 6 runs (102 atoms): 308 to 689 s each on 16 vCPUs (AMD EPYC, Intel Xeon).", "r²SCAN response to a field in VASP, 4 runs (102 atoms): 1,110 to 2,008 s each on 16 vCPUs (AMD EPYC, Intel Xeon).", "r²SCAN+rVV10 force constants in VASP, 4 runs (102 atoms): 494 to 1,177 s each on 16 vCPUs (AMD EPYC, Intel Xeon).", "r²SCAN+rVV10 elastic constants in VASP, 6 runs (102 atoms): 743 to 1,965 s each on 16 vCPUs (AMD EPYC).", "HSE06 levels in VASP, 4 runs (102 atoms): 159 to 418 s each on 16 vCPUs (AMD EPYC).", "r²SCAN optical spectrum in VASP, 4 runs (102 atoms): 395 to 678 s each on 16 vCPUs (AMD EPYC, Intel Xeon)."]}